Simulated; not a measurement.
{"formula": "CrSiTe3", "space_group": "R-3", "property": "surface energy and band edges", "of": {"face": "(0 0 0 1)", "termination": "3 Te, with Si at 0.59 Å beneath it as cut"}, "method": {"name": "r²SCAN+rVV10 on a slab, with HSE06 for the band edges that are marked so", "program": "dft", "known_error": "Magnets with a gap are untested, and on ten faces of other crystals ionisation energies were on average 0.8 eV too low in r²SCAN and 0.4 eV off in HSE06, and up to 1.7 and 1.1 too low."}, "notes": ["The slab was started in the crystal's magnetic order, and no other was tried at the face.", "Layers, chains or molecules can stay where the learned potential left them, with forces under the limit, so the outer atoms' moves are unsure.", "The moments are sizes, for each element's outermost atoms, however deep those lie. Each is within a sphere whose radius is about 0.4 of its atom's shortest bond, so a change in that bond at the face changes the value by that alone.", "The cut breaks no bond between nearest neighbours.", "The slab's atoms weren't shaken in DFT, so any distortion that orders the orbitals at the face may have been missed. In our tests with a U on six faces whose ions have a choice of orbitals, shaking lowered two surface energies, by 12 and 23%.", "The slab is bare and stoichiometric. A learned potential (PET-OMat) chose its cut and starting positions, from which r²SCAN+rVV10 relaxed it, with its middle held. A reconstruction may have been missed.", "The remaining notes are on the crystal's structure and ground state.", "Without a U, the gap in r²SCAN+rVV10 of a compound with moments on an open d shell can be several times too narrow.", "With spin–orbit coupling a gap in r²SCAN+rVV10 is usually too narrow, so it needn't be nearer the real one than the gap without.", "r²SCAN+rVV10 can choose the wrong magnetic order, or give one to a crystal that really has none."], "values": {"surface_energy_J_per_m2": 0.15, "cleavage_energy_meV_per_A2": 18.9, "ionisation_energy_eV": 5.3, "electron_affinity_eV": 4.64, "ionisation_energy_hse06_eV": 5.43, "electron_affinity_hse06_eV": 4.51, "gap_at_face_eV": 0.66, "tensile_surface_stress_averaged_over_directions_N_per_m": 0.1, "outer_atoms_move_out_from_slab_middle_A": {"Te": 0.02}, "moment_within_spheres_of_topmost_atoms_μB": {"Cr": 3.2}, "their_moment_within_spheres_in_the_crystal_μB": {"Cr": 3.2}}, "structure": {"cell": {"a": 6.81, "c": 20.846}, "sites": [["Cr", "6c", 0, 0, 0.166], ["Si", "6c", 0, 0, 0.4455], ["Te", "18f", 0.0023, 0.3612, 0.4174]], "relaxed_in": "r²SCAN+rVV10", "starting_structure": "a calculated one from the Materials Project", "slab": {"atoms": 30, "thickness_A": 20.8, "surface_cell": {"a": 6.81, "b": 6.81, "gamma": 120.0}}}, "ground_state": {"method": "r²SCAN+rVV10", "program": "dft", "energy_above_hull_meV_per_atom": 0, "magnetic_order": "ferromagnetic"}, "notes_on_the_results": {"notes": ["The values leave out spin–orbit coupling, which takes the crystal's gap from 0.66 to 0.42 eV, and can move both band edges."]}, "run_times": {"this_property": ["The learned potential PET-OMat, first guess at the structure, which DFT may not use (10 atoms): 12 s on 4 vCPUs (AMD EPYC).", "The learned potential PET-OMat, screening and relaxations of candidate slabs (at most 96 atoms, 13 faces): 2.7 min on 16 vCPUs (Intel Xeon).", "r²SCAN+rVV10 relaxation in a fixed cell, 2 runs (16 k-points, spin-polarised, cell with vacuum): 18 s (20 atoms, 5 steps) and 23 s (30 atoms, 2 steps) on 16 vCPUs (AMD EPYC).", "r²SCAN+rVV10 single point, 3 runs (spin-polarised): from 8 s (10 atoms, 5×5×5 k-mesh) to 23 s (30 atoms, 25 k-points, cell with vacuum) on 16 vCPUs (AMD EPYC), summing to 47 s.", "r²SCAN+rVV10 single point (20 atoms, 9 k-points, spin-polarised, cell with vacuum): 37 s on 4 vCPUs (AMD EPYC).", "r²SCAN+rVV10 single point with band energies (30 atoms, 25 k-points, bands at 8 k-points, spin-polarised, cell with vacuum): 32 s on 16 vCPUs (AMD EPYC).", "r²SCAN+rVV10 single point with band energies, 2 runs (10 atoms, bands at 1 k-point, spin-polarised): 11 s (25 k-points) and 18 s (81 k-points) on 4 vCPUs (AMD EPYC).", "HSE06 single point with band energies, 2 runs (10 atoms, 25 k-points, bands at 5 k-points, spin-polarised): 35 to 42 s each on 16 vCPUs (AMD EPYC).", "PBEsol+U single point, 6 runs (10 atoms, 16 k-points, spin-polarised): 4 to 23 s each on 4 vCPUs, summing to 84 s.", "PBEsol+U search for the lowest filling of the orbitals (10 atoms, 16 k-points, spin-polarised, light settings): 61 s on 4 vCPUs (AMD EPYC 9R45).", "HSE06 single point (20 atoms, 9 k-points, spin-polarised, cell with vacuum): 1.7 min on 16 vCPUs (AMD EPYC).", "Together these used 2.3 vCPU-hours."]}}